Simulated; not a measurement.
{"formula": "Y2Fe3Al", "space_group": "R-3m", "property": "relaxed structure and formation energy", "method": {"name": "r²SCAN", "program": "dft", "known_error": "On magnetic metals in our tests, it missed measured formation enthalpies by 0.08 eV per atom and volumes by 2% on average. Its competing phases and elements may have used any of our builds. Put on one zero, their energies agreed within 0.13 meV per atom in nine of ten, but about one magnetic run in fifty ended in another state."}, "notes": ["A learned potential took the relaxation's first steps, and DFT finished it. No distortion of lower symmetry was looked for, except any that an order of spins or orbitals brings, so the crystal may be unstable against one.", "The hull is built from a list of measured and predicted phases of these elements, in the same method. Most of those were relaxed by a learned potential and then loosely by DFT, which in a few left the potential's cell as it was.", "In our tests the cohesive energies of 22 transition metals missed by 0.4 eV per atom on average, and a compound carries its elements' errors in proportion.", "The states at the Fermi level are averaged over about 0.1 eV.", "The formation energy is relative to hcp Y (ferromagnetic in r²SCAN, unlike the real metal; the moments lower that metal by about 40 meV per Y atom), ferromagnetic bcc Fe and fcc Al.", "Our list of phases has no other structure of this formula, so none was compared.", "The relaxed crystal is itself among the listed phases, one from the Materials Project.", "r²SCAN puts the magnetic metals Cr, Fe and Co too low in energy beside many of their compounds, so one that has been made can seem unstable, most of all where that element is among its competing phases. In our tests, the formation energies of CoSb, Co₂P, Zr₂Co, HfCo₂, FeGe, FeSi and Cr₃Si lay about 0.1 to 0.2 eV per atom above measured ones, but those of Pt's alloys with Cr or Fe (CrPt₃, FePt, FePt₃ and Fe₃Pt) lay about as far below.", "r²SCAN can give a metal moments that are too large, or that the real one lacks, and can choose the wrong order."], "values": {"formation_energy_eV_per_atom": -0.119, "energy_above_hull_meV_per_atom": 55, "cohesive_energy_eV_per_atom": 4.42, "band_gap_eV": 0.0, "states_at_fermi_level_per_eV_per_atom": 0.69, "unenhanced_sommerfeld_coefficient_mJ_per_K2_per_mol_of_atoms": 1.63, "density_g_per_cm3": 5.89, "volume_Å3_per_atom": 17.51, "magnetic_order": "antiferromagnetic", "kind_of_order_is_decided_in_this_method": true, "net_moment_μB_per_formula_unit": 0.0, "dimensions_of_bonding": 3, "is_polar": false, "nearest_neighbours_Å": {"Fe–Al": 2.65, "Y–Fe": 3.1}, "neighbours": {"Y": "9 Fe (6 at 3.10 and 3 at 3.12 Å), 3 Al at 3.11 Å and 4 Y (1 at 3.20 and 3 at 3.26 Å)", "Fe": "2 Al at 2.65 Å, 4 Fe at 2.65 Å and 6 Y (4 at 3.10 and 2 at 3.12 Å) [icosahedron]", "Al": "6 Fe at 2.65 Å and 6 Y at 3.11 Å [icosahedron]"}, "lowest_mixture_of_other_formulas": [{"formula": "Y3Al2", "space_group": "I4/mcm", "share_of_atoms": 0.417, "formation_energy_eV_per_atom": -0.4, "structure_is_by_analogy": true}, {"formula": "Y6Fe23", "space_group": "Fm-3m", "share_of_atoms": 0.403, "formation_energy_eV_per_atom": -0.017, "structure_is_from": "the Materials Project"}, {"formula": "Fe", "share_of_atoms": 0.181}], "energy_above_that_mixture_meV_per_atom": 55}, "structure": {"cell": {"a": 5.3, "c": 12.952}, "sites": [["Y", "6c", 0, 0, 0.3765], ["Fe", "9d", 0.5, 0, 0.5], ["Al", "3a", 0, 0, 0]], "relaxed_in": "r²SCAN", "before_relaxation": {"source": "a calculated one from the Materials Project", "space_group": "R-3m", "cell": {"a": 5.291, "c": 13.098}, "sites": [["Y", "6c", 0, 0, 0.3778], ["Fe", "9d", 0.5, 0, 0.5], ["Al", "3a", 0, 0, 0]]}}, "run_times": {"relaxation_and_ground_state": ["The learned potential PET-OMat, first guess at the structure, which DFT may not use (6 atoms): 10 s on 4 vCPUs (Intel Xeon).", "r²SCAN single point, 2 runs (6 atoms, spin-polarised): 10 s (98 k-points) and 12 s (7×7×7 k-mesh, light settings) on 4 vCPUs.", "r²SCAN relaxation, 3 runs (spin-polarised): from 24 s (12 atoms, 196 k-points, 5 steps) to 71 s (12 atoms, 192 k-points, 7 steps) on 4 vCPUs, summing to 2.7 min.", "r²SCAN single point, 12 runs: from 5 s (6 atoms, 7×7×7 k-mesh, light settings) to 43 s (12 atoms, 200 k-points, spin-polarised, light settings) on 4 vCPUs, summing to 4.2 min.", "r²SCAN single point (12 atoms, 216 k-points, spin-polarised, light settings): 9 s on 16 vCPUs (AMD EPYC).", "r²SCAN single point with band energies (12 atoms, 500 k-points, bands at 150 k-points, spin-polarised): 52 s on 4 vCPUs (AMD EPYC 9R45).", "Together these used 36 vCPU-minutes."]}}